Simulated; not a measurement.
{"material": "amorphous Sb₃₄Ge₂₉Te₃₇", "nominal_atomic_percent": {"Ge": 29.0, "Sb": 34.0, "Te": 37.0}, "how_its_cells_were_made": "A learned potential (a NEP) cooled 6 melts of about 100 atoms (starting temperature 1200 K) at 0.7 K/ps, under 0.3 GPa, and another, PET-MAD, annealed them. VASP, in r²SCAN+rVV10 without spin, then relaxed each glass's atoms and volume at 0 K. The melts were cooled under a load, which was chosen to bring six trial glasses near their measured densities. So fast a quench leaves more disorder than a real glass has, and the composition may really crystallise or unmix.", "cells": 6, "density": {"method": "The volume that VASP's r²SCAN+rVV10 gave after the learned potential's quench.", "known_error": "It was about 4% under the measured density in 32 chalcogenide glasses and films.", "g_per_cm3": 5.77}, "thermal_conductivity": {"method": "Calculated by the harmonic theory of Allen and Feldman, in r²SCAN+rVV10 without spin, by our plane-wave PAW DFT code. That relaxed each cell's atoms again at its volume, to 0.003 eV/Å, and found its force constants by perturbation theory, at 300 eV and Γ. They were interpolated to 4×4×4 wavevectors. The long-ranged forces of the Born charges are left out in every cell, and the levels there are smeared by 0.05 eV. A mode's diffusivity sums its couplings to the others by the heat flux, and we gave that sum's delta function a Gaussian's standard deviation of 0.3 to 0.32 meV, which is four spacings of the lower half of the modes. The modes have Bose–Einstein statistics, and the structure is frozen at every temperature. Anharmonicity, the long free paths of sound waves, any electrons' heat and a film's interfaces are left out.", "known_error": "It usually reads low, and it failed its check on changes. For about 35 chalcogenide glasses and films at room temperature, it gave a median of about 0.75 of the measured value, and 0.6 to 1.15 for eight in ten. Most bulk selenides read about 0.7, as did Ge₂Sb₂Te₅, the best-measured film, while one laboratory's films and two Te-rich glasses mostly read high. It followed the changes among bulk Ge–Ga–Se glasses, but among like tellurides it did worse than assuming none. Other temperatures are unchecked, and many such glasses soften or crystallise below 600 K.", "numerical_tests": "In tests on about ten chalcogenide cells, another k-point moved the value at 300 K by up to 4%, and the recommended 500 eV by about 1% at most. Leaving out the Born charges' forces lowered it by 2 to 6%. VASP's force constants, with our own sum, gave 7% more in one cell. Twice the atoms moved GeSe₂'s by −1 ± 3%.", "cautions": ["Some of these results are doubtful; see the notes after them."], "at_300_k_w_per_m_k": 0.158, "its_standard_error_over_the_cells": 0.002, "by_cell_at_300_k_w_per_m_k": {"1": 0.157, "2": 0.158, "3": 0.165, "4": 0.153, "5": 0.157, "6": 0.159}, "thermal_diffusivity_at_300_k_mm2_per_s": 0.124, "by_temperature_w_per_m_k": {"100 K": 0.148, "150 K": 0.154, "200 K": 0.156, "250 K": 0.158, "300 K": 0.158, "400 K": 0.159, "500 K": 0.159, "600 K": 0.159}, "notes_on_the_results": {"cautions": ["In cell 3, some interpolated modes away from Γ are imaginary, and are left out.", "Cell 5: Its response to a field was very uneven, or off by over 10% by the program's estimate, so it was run again without the field."]}}, "minimum_thermal_conductivity": {"method": "Cahill and Pohl's formula, for comparison, with the speeds of sound from Voigt's averages of VASP's r²SCAN+rVV10 elastic constants. For those a learned potential proposed how the ions follow a strain.", "known_error": "It reads high. For about 35 chalcogenides, the value at 300 K was a median 1.3 times the measured one, and 1.1 to 2.1 for eight in ten. Such cells' Young's moduli average about 14% under the measured ones, so the speeds are probably a little low.", "longitudinal_and_transverse_speeds_km_per_s": [2.58, 1.43], "at_300_k_w_per_m_k": 0.3, "at_high_temperature_w_per_m_k": 0.3}, "thermodynamics": {"method": "Our harmonic sums over the same r²SCAN+rVV10 modes of our DFT code, at constant volume.", "known_error": "They weren't checked against measurements. They leave out anharmonicity, expansion, the glass transition and the configurational entropy.", "heat_capacity_j_per_g_k": {"100 K": 0.18, "150 K": 0.203, "200 K": 0.213, "250 K": 0.218, "300 K": 0.221, "400 K": 0.224, "500 K": 0.225, "600 K": 0.226}, "vibrational_entropy_at_300_k_j_per_k_and_mole_of_atoms": 46.2, "zero_point_energy_mev_per_atom": 20.4}, "vibrations": {"method": "Our sums over the same harmonic r²SCAN+rVV10 modes and Allen–Feldman diffusivities of our DFT code, with the cells pooled. A participation ratio is 1 where all atoms share a mode's energy equally.", "known_error": "They weren't checked against measurements. In four cells of various glasses, VASP's wavenumbers agreed within about 5 cm⁻¹ (root mean square). So small a cell describes the lowest band poorly, and overstates a localised mode's participation ratio.", "columns": ["per cent of the modes", "their mean diffusivity in mm²/s", "per cent of the conductivity at 300 K", "their mean participation ratio at Γ"], "by_wavenumber_per_cm": {"0 to 20": [2.2, 0.576, 10.3, 0.35], "20 to 40": [10.2, 0.298, 25.2, 0.46], "40 to 60": [15.2, 0.219, 27.4, 0.49], "60 to 80": [15.4, 0.157, 19.8, 0.48], "80 to 100": [8.9, 0.09, 6.6, 0.33], "100 to 120": [5.8, 0.047, 2.2, 0.2], "120 to 140": [8.0, 0.046, 2.9, 0.22], "140 to 160": [11.3, 0.039, 3.5, 0.23], "160 to 180": [7.0, 0.021, 1.2, 0.13], "180 to 200": [4.9, 0.01, 0.4, 0.07], "200 to 220": [5.7, 0.01, 0.4, 0.07], "220 to 240": [3.2, 0.005, 0.1, 0.04], "240 to 260": [1.4, 0.002, 0.0, 0.04], "260 to 280": [0.8, 0.0, 0.0, 0.03], "280 to 300": [0.1, 0.0, 0.0, 0.03]}}, "run_times": ["r²SCAN+rVV10 relaxation, perturbation theory and Allen–Feldman sums in our DFT code, 6 runs (100 atoms): 924 to 1,049 s each on 16 vCPUs (AMD EPYC).", "r²SCAN+rVV10 relaxation, perturbation theory with a field and Allen–Feldman sums in our DFT code (100 atoms): 1,150 s on 16 vCPUs (AMD EPYC)."]}